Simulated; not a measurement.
{"material": "Fd-3m C(111) on P6₃/mmc Co(0001)", "what": "A dielectric film's permittivity, and the inverse capacitance of its ideal interface, calculated in r²SCAN+rVV10", "check_against_measurements": "The interface capacitance from this method failed its check against measurements, so it is only an ideal, abrupt interface's and shouldn't be taken for a real device's. On six measured capacitors it did worse than guessing, being about 60 m²/F too low for two of amorphous Al₂O₃, for which sapphire stood in, and from 7 too low to 9 too high for the others. The permittivities were far better than guessing, but also missed the bars that were set beforehand: the static one through a few crystals with soft modes, and the electronic one narrowly.", "cell": {"method": "Both lattices are from r²SCAN+rVV10 in VASP, and the electrode is strained to fit the film. This is the pair's smallest fit, whose faces needn't be those that would grow. The learned potential PET-MAD, with D3's dispersion, relaxed 32 placings and chose the endings and how the two lie. The potential has no spin, so it held the electrode rigid, with stand-ins for any Fe or Co. r²SCAN+rVV10 in our DFT code then relaxed the stack to 0.01 eV/Å, within any symmetry that it nearly had, and with the electrode's last 3 Å held where that potential left it. In DFT the electrode started as a ferromagnet. It wasn't searched for unstable modes, and nothing tests whether the two would react.", "film": {"bulk_lattice_lengths_A": [3.559, 3.559, 3.559], "atoms": 23, "thickness_between_outer_atoms_A": 22.1, "plane_at_the_interface_before_relaxing": "1 C"}, "electrode": {"bulk_lattice_lengths_A": [2.466, 2.466, 4.003], "atoms": 6, "thickness_between_outer_atoms_A": 9.9, "plane_at_the_interface_before_relaxing": "1 Co", "strain_in_the_plane": "+2.0% and +2.0%"}, "shortest_distance_across": "2.00 Å, from the electrode's Co to the film's C"}, "warnings": ["Hydrogen closes the film's outer face."], "with_frozen_ions": {"method": "r²SCAN+rVV10, with electrons and then holes drawn in by a charged sheet over the film. The ions are frozen.", "program": "our DFT code", "no_value": "The gate changed the filling of the film's own levels by more than our limit, which is 2% of the added carriers, with both electrons and holes. That says nothing of a real stack's leakage, since this functional's gaps are too narrow and the levels may belong to the film's cut faces."}, "bulk_crystal": {"method": "The dielectric response of the film's bulk crystal in r²SCAN+rVV10, along the film's normal, at 0 K and in a fixed cell", "program": "our DFT code", "known_error": "Against measurements, the electronic value was 5% too high on average (41 crystals). The static one was a median of 5% off (43), but up to 60% too high where a mode is soft, and over three times too high in rutile.", "pressure_at_this_lattice_GPa": -0.5, "static_permittivity": 5.79, "electronic_permittivity": 5.79}, "structure": {"about": "As relaxed above. The first 23 atoms are the film's.", "cell_in_the_plane_A": [[2.516, 0.0], [-1.258, 2.179]], "symbols": "C C C C C C C C C C C C C C C C C C C C C C H Co Co Co Co Co Co", "positions_A": "0.00 0.00 38.92; 1.26 0.73 38.43; 1.26 0.73 36.89; 0.00 1.45 36.37; 0.00 1.45 34.83; 0.00 0.00 34.32; 0.00 0.00 32.78; 1.26 0.73 32.26; 1.26 0.73 30.72; 0.00 1.45 30.21; 0.00 1.45 28.67; 0.00 0.00 28.16; 0.00 0.00 26.62; 1.26 0.73 26.10; 1.26 0.73 24.56; 0.00 1.45 24.05; 0.00 1.45 22.51; 0.00 0.00 21.99; 1.26 2.18 20.45; 1.26 0.73 19.94; 1.26 0.73 18.36; 0.00 1.45 17.90; 0.00 0.00 40.03; 1.26 0.73 6.00; 0.00 1.45 7.96; 1.26 0.73 10.00; 0.00 1.45 11.93; 1.26 0.73 13.98; 0.00 1.45 15.90"}, "run_times": ["structure search with the learned potential PET-MAD and D3 (29 atoms): 93 s on 16 vCPUs (AMD EPYC).", "r²SCAN+rVV10 relaxation of the stack in our DFT code (29 atoms): 33 s on 16 vCPUs (AMD EPYC).", "r²SCAN+rVV10 gating of the stack with frozen ions in our DFT code, 2 runs (29 atoms): 69 to 72 s each on 16 vCPUs (AMD EPYC).", "r²SCAN+rVV10 dielectric response of the bulk crystal in our DFT code (2 atoms): 11 s on 16 vCPUs (AMD EPYC)."]}